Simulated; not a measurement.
{"formula": "Y6Si2TeSe3", "space_group": "C2/m", "property": "surface energy and work function", "of": {"face": "(0 0 1)", "termination": "half a plane of Te, with Y at 0.86 Å beneath it as cut"}, "method": {"name": "r²SCAN+rVV10 on a slab", "program": "dft", "known_error": "In our r²SCAN tests, work functions were 0.2 eV too low on average and up to 0.7 (37 faces of 16 crystals), and five elements' mean surface energies within 21% of measurement; compounds' are untested."}, "notes": ["The surface stress is rough: in our test on one face of a metal, it went from 0.8 to 1.9 N/m with the mesh and the thickness.", "The cut leaves half of one plane on each side, and a face that ends in a whole plane can have very different values.", "The slab is bare and stoichiometric. A learned potential (PET-OMat) chose its cut and starting positions, from which r²SCAN+rVV10 relaxed it. A reconstruction may have been missed, and no other thickness was tried.", "The values leave out spin–orbit coupling."], "values": {"surface_energy_J_per_m2": 1.1, "work_function_eV": 3.42, "tensile_surface_stress_averaged_over_directions_N_per_m": 0.8, "outer_atoms_move_out_from_slab_middle_A": {"Te": 0.22}}, "structure": {"cell": {"a": 18.015, "b": 4.13, "c": 8.336, "beta": 102.86}, "sites": [["Y", "4i", 0.1703, 0, 0.5765], ["Y", "4i", 0.1733, 0, 0.1057], ["Y", "4i", 0.4919, 0, 0.7301], ["Si", "4i", 0.3327, 0, 0.6646], ["Te", "2a", 0, 0, 0], ["Se", "2c", 0, 0, 0.5], ["Se", "4i", 0.3377, 0, 0.1635]], "relaxed_in": "r²SCAN+rVV10", "starting_structure": "a calculated one from the Alexandria database", "slab": {"atoms": 48, "thickness_A": 16.3, "surface_cell": {"a": 8.26, "b": 9.24, "gamma": 77.1}}}, "ground_state": {"method": "r²SCAN+rVV10", "program": "dft", "energy_above_hull_meV_per_atom": 35, "magnetic_order": "none"}, "notes_on_the_results": {"notes": ["The cut breaks 10.8 Y–Se (3.02 Å) and 8.1 Y–Te (3.03 to 3.05 Å) bonds per nm², for the two new faces together.", "Another cut of this face gives 1.16 J/m², as the mean of its two sides."]}, "run_times": {"this_property": ["The learned potential PET-OMat, first guess at the structure, which DFT may not use (12 atoms): 7 s on 4 vCPUs (AMD EPYC).", "The learned potential PET-OMat, screening and relaxations of candidate slabs, 3 runs (at most 112 atoms): from 29 s (1 face) to 3.8 min (17 faces) on 16 vCPUs (AMD EPYC), summing to 5.0 min.", "r²SCAN+rVV10 relaxation in a fixed cell, 4 runs (cell with vacuum): from 27 s (24 atoms, 45 k-points, 4 steps) to 3.3 min (48 atoms, 16 k-points, 4 steps) on 16 vCPUs, summing to 7.5 min.", "r²SCAN+rVV10 single point, 8 runs: from 22 s (12 atoms, 690 k-points) to 3.3 min (48 atoms, 30 k-points, cell with vacuum) on 16 vCPUs, summing to 11 min.", "Together these used 6.2 vCPU-hours.", "These runs were for 4 cuts of its faces together."]}}